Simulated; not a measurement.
{"formula": "MgCd7O8", "space_group": "P3m1", "property": "refractive index and optical absorption", "method": {"name": "r²SCAN by independent particles, moved to HSE06's gap, without excitons, local fields, phonons or spin–orbit coupling", "program": "dft", "known_error": "In our tests on 54 crystals with direct gaps over 1.2 eV, it missed the refractive index measured below the gap by 3% on average, while Abbe numbers were about a quarter too high, and absorption near the edge was often only half the measured."}, "notes": ["The onsets share the error of HSE06's gap. In our tests on 31 oxides and halides of Zn, Cd, Ga, In, Ge, Sn or Sb, HSE06's gap was nearly always narrower than the measured one, by 0.55 eV on average.", "The remaining notes are on the crystal's structure and ground state.", "The gap of an oxide of Zn, Cd, In or tetravalent Sn in r²SCAN is often half the real one."], "caution": "Some of these results are doubtful; see the notes after them.", "structure": {"cell": {"a": 7.184, "c": 5.597}, "sites": [["Mg", "1a", 0, 0, 0], ["Cd", "1b", "1/3", "2/3", 0.4919], ["Cd", "3d", 0.5026, 0.4974, 0.9916], ["Cd", "3d", 0.8376, 0.1624, 0.498], ["O", "1a", 0, 0, 0.3512], ["O", "1b", "1/3", "2/3", 0.8873], ["O", "3d", 0.5019, 0.4981, 0.3877], ["O", "3d", 0.8464, 0.1536, 0.8947]], "relaxed_in": "r²SCAN", "starting_structure": "a calculated one, made by putting other elements into a structure from the Materials Project or the Crystallography Open Database and relaxing it with the learned potential PET-OMat"}, "values": {"refractive_index_at_long_wavelengths": 2.14, "electronic_permittivity": 4.59, "refractive_index_at_589_nm": 2.22, "refractive_index_at_589_nm_by_polarisation": {"across c": 2.17, "along c": 2.3}, "birefringence_at_long_wavelengths": 0.022, "birefringence_at_589_nm": 0.13, "abbe_number": null, "onset_of_direct_absorption_at_1_per_μm_eV": 1.46, "onset_above_band_gap_eV": 0.01, "onset_of_direct_absorption_at_10_per_μm_eV": 2.12, "direct_absorption_at_589_nm_per_μm": 9.9, "efficiency_of_an_ideal_solar_cell_0.5_μm_thick_by_direct_absorption_percent": 32.1}, "ground_state": {"method": "r²SCAN", "program": "dft", "energy_above_hull_meV_per_atom": 89, "magnetic_order": "none"}, "notes_on_the_results": {"notes": ["Every transition is moved up by 0.95 eV, which makes the least direct gap 1.46 eV, as in HSE06. That is also its band gap.", "The transition across r²SCAN's least direct gap, at Γ, is allowed: its Kane energy 2|p|²/m is 2.54 eV, as a mean over polarisations (3.8 across c and 0.00 along c). That is summed over the 2 transitions within about 0.03 eV of the lowest.", "Some polarisation reaches 1 per μm at 1.46 eV, and at 1.63 eV all of them do, a spread of 0.18 eV. By axis, it is first reached at 1.46 eV across c and 1.63 eV along c.", "Up to 8 eV, the mean ε₂, smoothed, has peaks of 2.0 at 2.1 eV and 2.3 at 6.9 eV.", "Light of 589 nm lies above the direct gap, so the index there is the real part of a complex one, which we haven't tested and which can change fast with the wavelength. The mean index doesn't rise from 656 nm to 486, where it is 2.31 and 2.09, so it has no Abbe number.", "Sunlight (AM1.5G) offers 30.6 mA/cm² above the band gap of 1.46 eV, of which a film 500 nm thick on a mirror, with no reflection at its front, absorbs 30.0. With only the radiative loss of a perfect absorber with that gap, a film's efficiency would be 32.1%. That is as uncertain as the absorption near the edge.", "The shift exceeds the gap that it corrects, so the strength of the absorption near the edge is uncertain."]}, "run_times": {"this_property": ["HSE06 single point with band energies (16 atoms, 80 k-points, bands at 2 k-points): 50 s on 16 vCPUs (AMD EPYC).", "r²SCAN single point with independent-particle optics, 2 runs (16 atoms, 175 k-points): 50 s (1 k-point for the optics, 22 empty bands) and 19 min (52 empty bands) on 4 vCPUs.", "Together these used 94 vCPU-minutes."]}}